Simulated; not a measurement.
{"formula": "Be", "space_group": "P6_3/mmc", "property": "the thermal expansion, the Grüneisen parameter, and the volume and bulk modulus when warm", "method": {"name": "quasi-harmonic phonons, starting from the crystal as relaxed in r²SCAN", "program": "The DFT code; the learned potential PET-OMAD; the learned potential PET-MAD; the learned potential PET-OMat", "settings": {"functional": "r2SCAN", "axes": false}, "run_in": "r²SCAN", "by_quantity": ["bulk modulus: r²SCAN, Reuss's bound at 300 K", "Grüneisen parameter: r²SCAN, quasi-harmonic to first order, at 300 K", "heat capacity: r²SCAN, quasi-harmonic to first order, at constant pressure, with the electrons' part, if any, at 300 K", "linear thermal expansion: r²SCAN, quasi-harmonic to first order, at 300 K; a mean over directions", "mean linear thermal expansion: r²SCAN, quasi-harmonic to first order; a mean over directions"], "in_general": "Phonons at a few wavevectors are calculated with the crystal pulled and pushed, after relaxing it in the chosen functional. Grüneisen's relation gives the expansion, at the volume of 0 K. Further anharmonicity and magnetic disorder are left out. For 50 simple crystals at 300 K, PBEsol and r²SCAN were typically 5–10% off measurement, and one time in ten a quarter off (Adachi, 2009; Corruccini and Gniewek, 1961; others). The DFT code gives the forces and stresses. Our own scripts take the compliance and the phonons by finite differences, and sum over the modes. Learned potentials, on structures that they relaxed, usually guide the choice of wavevectors and swelling.", "caveats": ["Learned potentials only chose its wavevectors and screened its stability.", "This first-order formula was chosen here over the full quasi-harmonic one because it matched measured expansions better, and this crystal may have been among those compared."]}, "structure": {"cell": {"a": 2.261, "c": 3.571}, "sites": [["Be", "2c", "1/3", "2/3", 0.25]], "relaxed_in": "r²SCAN", "starting_structure": "a measured one from the Crystallography Open Database"}, "values": {"mean_linear_thermal_expansion_at_300_K_by_r²SCAN_in_10⁻⁶/K": 10.1, "mean_linear_thermal_expansion_from_300_to_1000_K_by_r²SCAN_in_10⁻⁶/K": 14.3, "mean_Grüneisen_parameter_at_300_K_by_r²SCAN": 1.12, "thermal_pressure_coefficient_at_300_K_by_r²SCAN_in_MPa/K": 3.59, "Reuss_bulk_modulus_at_300_K_by_r²SCAN_in_GPa": "117.4 (and 124.3 at 0 K without vibrations)", "heat_capacity_at_constant_pressure_at_300_K_by_r²SCAN_in_J/(K·mol_of_atoms)": 15.7, "volume_at_300_K_with_vibrations_by_r²SCAN_in_Å³_per_atom": "8.08 (and 7.90 without them)", "mean_linear_thermal_expansion_at_300_K_in_the_full_quasi-harmonic_approximation_by_r²SCAN_in_10⁻⁶/K": 10.4, "share_of_the_positive_part_of_the_expansion_at_300_K_that_modes_with_a_negative_Grüneisen_parameter_cancel_by_r²SCAN_in_%": 0}, "notes_on_the_results": {"notes": ["Thermal expansion, quasi-harmonic to first order, in the DFT code with r²SCAN. The phonons are frozen waves at 4 special wavevectors, in supercells of up to 8 atoms, with the crystal pulled and pushed by up to 0.8%. The wavevectors were chosen by the learned potentials PET-OMAD and PET-MAD, which give 13.5 and 8.8 × 10⁻⁶/K for the mean coefficient, on structures that the potentials relaxed and DFT didn't. In our tests such a set typically missed a denser one's mean coefficient by 1%, and one time in ten by 4%.", "At 300 K the mean linear coefficient is 10.1 × 10⁻⁶/K. The mean coefficient is 0.9 at 100 K, 6.0 at 200 K, 12.4 at 400 K, 13.7 at 500 K, 15.0 at 700 K, 15.8 at 1000 K and 16.1 at 1300 K, and averages 14.3 from 300 to 1000 K. The modes and the stiffness are kept as at 0 K, so a real crystal's coefficient usually rises further when hot.", "At 300 K the coefficient is the mean Grüneisen parameter, 1.12, times the heat capacity, 3.20 J/(K cm³), over three times the bulk modulus, 118.6 GPa by Reuss's bound, all at the volume that zero-point motion gives at 0 K. The first two multiply to the thermal pressure coefficient, by which the pressure rises at fixed volume: 3.59 MPa/K. The full quasi-harmonic approximation, which lets the crystal soften as it swells and here, as a simplification, takes each frequency as a straight line in the strain, gives 10.4 × 10⁻⁶/K, which is no surer.", "The lowest third of the modes, at 387 cm⁻¹ on average, have a Grüneisen parameter of 0.99, and add 3.6 × 10⁻⁶/K to the mean coefficient. For the middle third (513 cm⁻¹) those are 1.17 and 3.5, and for the highest (628 cm⁻¹) 1.27 and 3.0. In our test, a finer set of wavevectors typically moved such a parameter by under 0.1, but by up to 0.4, and a frequency by up to 6%. No mode at these wavevectors has a negative Grüneisen parameter.", "Zero-point motion changes the static crystal's volume by +1.85%, and warming to 300 K by a further +0.35%, which makes 8.08 Å³ per atom. That takes the bulk modulus from the static crystal's 124.3 GPa to 117.4. The heat capacity at 300 K is 15.5 J/(K·mol of atoms) at constant volume, and 15.7 at constant pressure.", "The calculated modes' frequencies follow, in cm⁻¹ at the volume of 0 K, with each one's Grüneisen parameter under an even pressure in brackets. At q = (0, 0, 1/4), which stands for 6.2% of the zone: 2 × 209 (0.66), 298 (1.18), 2 × 449 (0.82), 643 (1.35). At q = (1/4, 0, 1/4), which stands for 37.5% of the zone: 328 (0.96), 372 (1.01), 488 (1.05), 492 (1.21), 495 (1.29), 674 (1.20). At q = (1/2, 0, 1/4), which stands for 18.8% of the zone: 433 (0.99), 486 (0.96), 556 (1.15), 566 (1.18), 619 (1.40), 638 (1.42). At q = (1/4, 1/4, 1/4), which stands for 37.5% of the zone: 440 (0.97), 441 (1.21), 557 (1.22), 558 (1.20), 627 (1.29), 657 (1.26). Here q is in the reciprocal axes of the conventional cell.", "In DFT the crystal is stable at the wavevectors that were calculated, near the volume that zero-point motion gives it, and hasn't been tested elsewhere. The electrons are smeared by 0.25 eV, which can hide an instability that comes from states near the Fermi level. The crystal is stable throughout the zone in the learned potentials PET-OMAD, PET-MAD and PET-OMat, on structures that the potentials relaxed and DFT didn't. Left out are defects, melting and other changes of phase, and any anharmonicity beyond the modes' shift with strain."], "on_the_method": {"caveats": ["The wavevectors were chosen by the learned potentials PET-OMAD and PET-MAD, which give 13.5 and 8.8 × 10⁻⁶/K for the mean coefficient, on structures that the potentials relaxed and DFT didn't. In our tests such a set typically missed a denser one's mean coefficient by 1%, and one time in ten by 4%.", "For the middle third (513 cm⁻¹) those are 1.17 and 3.5, and for the highest (628 cm⁻¹) 1.27 and 3.0. In our test, a finer set of wavevectors typically moved such a parameter by under 0.1, but by up to 0.4, and a frequency by up to 6%."]}}, "run_times": {"this_calculation": ["The learned potential PET-OMAD, relaxation, and quasi-harmonic phonons in supercells (2-atom unit cell): 21 s on 4 vCPUs (Intel Xeon).", "The learned potential PET-MAD, relaxation, and quasi-harmonic phonons in supercells (2-atom unit cell): 30 s on 4 vCPUs (Intel Xeon).", "The learned potential PET-OMat, relaxation, and quasi-harmonic phonons in supercells (2-atom unit cell): 19 s on 4 vCPUs (Intel Xeon).", "r²SCAN single point, 20 runs: from 3 s (2 atoms, 17,100 k-points) to 18 s (8 atoms, 480 k-points) on 4 vCPUs, summing to 2.8 min.", "Together these used 16 vCPU-minutes."]}}